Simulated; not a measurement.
{"step": "SiBr3I* → SiBr3* + I*", "face": "C49-TiSi₂(021)", "about": "Part of a network of reactions for the thermal atomic layer deposition of TiSi2 on itself. The slab was cut from the crystal at rev-vdW-DF2's lattice (a = 3.537, b = 13.585, c = 3.572 Å), and is 8.6 Å thick, with its lowest 56% of atoms held and Si outermost. In rev-vdW-DF2 it had the lowest surface energy, by only 0.1%, of 34 endings of 9 low-index faces that aren't polar, each in its smallest cell, at chemical potentials midway between those of the film's equilibria with its two neighbouring solids. In rev-vdW-DF2's tests of this slab with Cl, CO and an adatom, a finer k-mesh than the energies' moved an energy of adsorption by up to 0.010 eV (0.7%), a wider cell (where the site was the same) by 0.01 eV (0.8%), and more held layers by 0.04 eV (3.3%), where the percentages are of those energies' mean size. By rev-vdW-DF2's static energies this ending would take up more Si even at the film's Si-poor limit, so a lone fragment here binds to a face that would probably be partly covered. The solid TiSi2 of a cycle's reactions is the usual form, against which this one's static energy is -0.015 eV an atom in rev-vdW-DF2. The film is taken to be this form of the crystal, though it may grow in another, or be amorphous.", "method": "Plane-wave PAW DFT in our DFT code. rev-vdW-DF2 made the structures and vibrations, from starts that learned potentials proposed, and r²SCAN+rVV10, optB88-vdW and RPBE are single points on those structures. optB88-vdW is close kin to rev-vdW-DF2, so their agreement shows little, and RPBE has no dispersion, so it binds large fragments too weakly. A star marks what is adsorbed. Each fragment is alone in its cell on a clean face, where a film that grows is crowded and rough. Energies are electronic, with no zero-point energy unless they say so. The slab is Ti30Si60, with its lowest 50 atoms held, in a cell of 1.36 nm² by 27.5 Å, with a dipole correction. Its k-mesh is 2×2 shifted for structures and 3×3 for energies, which are extrapolated from a Gaussian smearing of 0.2 eV. Each energy had a search for lower electronic states. rev-vdW-DF2's also tested for a magnet, and the other methods have spin only where it found one. Wavenumbers are with the slab held still, so by the reduced mass the stretch of a bond to one of its atoms is too low, by up to about half where that atom is much the lighter. Reactants and products are each at their lowest found, and apart, from runs that aren't among those timed here. For a metal complex that any cycle doses, a whole silane, H2, O2, O3 and N2O, that is only among the forms in which it lands from the gas. Free molecules and solids were relaxed in rev-vdW-DF2 too, in cells and meshes of their own, and each method has one cutoff for them and the slab. Atoms count as bonded within 1.22 times the sum of their covalent radii plus 0.1 Å, and hollows of different stacking aren't told apart.", "search": "The learned potential PET-MAD began 18 scans and 40 guesses with the bonds half made, and refined the lowest, which it also tried at 24 other places. Another learned potential climbed from 32 copies of the lowest tops. DFT tried 3 of the lowest paths, and a lower one may exist. Moves between sites and conformers are taken to be faster than the step. One calculator jumped between all these structures, which is the likely cause of any warning on its trajectory's energy.", "known_errors": ["Against 15 barriers of small molecules on Ru, Rh, Ir and NiAl, derived from measurements (three are those of functionals that match molecular beams, one of them RPBE), the mean absolute error was 0.41 eV (46% of the mean size) in rev-vdW-DF2, 0.50 (55%) in r²SCAN+rVV10, 0.35 (39%) in optB88-vdW and 0.16 (18%) in RPBE. On average rev-vdW-DF2 put the 7 from the gas 0.56 eV (77%) too low, the 5 splittings on the surface 0.29 eV (31%) too low and the 3 recombinations 0.28 eV (22%) too high. In rev-vdW-DF2, 29 differences between them of over 0.2 eV (0.87 on average) were 58% off, and 86% had the right sign. So rev-vdW-DF2 missed our pass mark (0.2 eV and 25%, with differences under 50% off and 85% right in sign). RPBE met it. Trends between faces are barely tested. No measured case had a halogen, a precursor or a large ligand, or was on Mo or a silicide.", "A random 162 steps were searched again on PET-MAD alone, about three times as hard and from another seed. In rev-vdW-DF2 its top was over 0.1 eV lower (about 14% of a typical barrier) in 24, and that much higher in 11. Only 10 of the lower ones were converged saddles that lead to the products, and those were at most 0.5 eV lower.", "As a test of the program alone, VASP made r²SCAN+rVV10 single points on the same structures for 1099 steps of smaller fragments without spin. Its barriers differed from our DFT code's by a mean 0.004 eV (0.6% of their mean size), and by at most 0.03."], "outcome": "The top is a saddle that was converged on DFT's forces, with a negative curvature along its mode. DFT relaxations from its two sides gave the structures before and after it. Those could stop at 0.05 eV/Å, so either may be a shelf and no true minimum.", "top_above_the_reactants_eV": {"rev-vdW-DF2": 0.01, "r²SCAN+rVV10": 0.07, "optB88-vdW": 0.01, "RPBE": 0.07, "range": "0.06 eV, of values near zero (0.06 eV without RPBE)"}, "top_above_the_free_molecule_eV": {"rev-vdW-DF2": -0.62, "r²SCAN+rVV10": -0.42, "optB88-vdW": -0.69, "RPBE": 0.43, "range": "1.12 eV, 207% of their mean size (0.27 eV without RPBE)", "signs": "differ, but only by RPBE's"}, "reaction_energy_eV": {"rev-vdW-DF2": -1.4, "r²SCAN+rVV10": -1.67, "optB88-vdW": -1.37, "RPBE": -1.05, "range": "0.62 eV, 45% of their mean size (0.30 eV without RPBE)", "signs": "agree"}, "rates": {"about": "By transition-state theory, at kT/h over the highest in free energy of the top and the two sides, with no tunnelling, diffusion or count of equivalent paths. Where two fragments meet, a constant is per site, and is to be multiplied by both coverages. The adsorbate's atoms vibrate harmonically on a rigid slab, with imaginary modes and those under 50 cm⁻¹ raised to that, which understates the entropy of what is loosely bound.", "°C": [200, 300, 400], "forward": {"rev-vdW-DF2_zero_point_change_to_the_top_eV": -0.01, "rev-vdW-DF2_prefactor_over_the_top_at_300_°C_per_s": "2.0e+12", "log10_rate_constant_per_s": {"rev-vdW-DF2": [12.3, 12.3, 12.4], "r²SCAN+rVV10": [11.7, 11.8, 11.9], "optB88-vdW": [12.3, 12.3, 12.3], "RPBE": [11.7, 11.8, 11.9], "range": [0.6, 0.5, 0.5], "range_without_RPBE": [0.6, 0.5, 0.5]}}, "backward": {"rev-vdW-DF2_zero_point_change_to_the_top_eV": -0.02, "rev-vdW-DF2_prefactor_over_the_top_at_300_°C_per_s": "3.8e+12", "log10_rate_constant_per_s": {"rev-vdW-DF2": [-2.2, 0.4, 2.2], "r²SCAN+rVV10": [-5.7, -2.5, -0.2], "optB88-vdW": [-1.9, 0.6, 2.4], "RPBE": [0.9, 2.9, 4.4], "range": [6.6, 5.4, 4.6], "range_without_RPBE": [3.8, 3.1, 2.6]}}, "from_the_gas": {"about": "Of an ideal gas that is trapped at every collision, and then either leaves or takes this step, on 15 sites a nm².", "collisions_per_site_and_s_at_10_Pa": [4100.0, 3700.0, 3400.0], "log10_chance_per_collision": {"rev-vdW-DF2": [0.0, -0.1, -0.3], "r²SCAN+rVV10": [-0.7, -1.2, -1.6], "optB88-vdW": [0.0, 0.0, -0.1], "RPBE": [-9.6, -8.6, -7.9], "range": [9.6, 8.6, 7.8], "range_without_RPBE": [0.7, 1.2, 1.5]}}}, "in_rev-vdW-DF2": {"apart": {"SiBr3I*": "I to 1 Si and 1 Ti", "SiBr3*": "Si to 1 Si", "I*": "I to 1 Si and 1 Ti"}, "along_the_path": {"before": {"eV_against_the_top_on_the_structures_mesh": -0.01, "parting_Si2–I5_Å": 2.65, "bonded": "I to 1 Si and 1 Ti"}, "top": {"eV_against_the_top_on_the_structures_mesh": 0.0, "parting_Si2–I5_Å": 2.82, "bonded": "I to 1 Si and 1 Ti"}, "after": {"eV_against_the_top_on_the_structures_mesh": -0.2, "parting_Si2–I5_Å": 3.46, "bonded": "Br to 1 Si (×2); I to 1 Si and 1 Ti"}}, "at_the_top": {"bonds_to_the_slab_Å": {"I5–Si(s)": [2.74], "I5–Ti(s)": [2.91]}, "own_bonds_Å": {"Br1–Si2": 2.31, "Si2–Br3": 2.31, "Si2–Br4": 2.25, "Si2–I5": 2.82}, "bader_charge_e": -0.4, "bader_charges_e": {"Br1": -0.58, "Si2": 1.6, "Br3": -0.58, "Br4": -0.6, "I5": -0.23}, "work_function_eV": {"clean": 4.95, "with_it": 5.16}, "d_band_centre_of_the_bonded_atoms_when_clean_eV": 1.01, "largest_move_of_a_slab_atom_Å": 0.24, "wavenumbers_cm-1": "17i 14 18 32 34 48 67 71 87 94 101 140 326 358 412", "structure_Å": "Br1 0.00 0.00 3.03; Si2 -2.25 0.21 3.52; Br3 -2.73 2.41 3.02; Br4 -2.42 0.02 5.76; I5 -3.70 -1.46 1.78; Ti(s) -2.99 -0.63 -0.93; Si(s) -4.82 -2.73 -0.38"}}, "notes": ["SiBr3I* is taken as it lands from the gas, with no full bond from its Si to the slab. A form with one may be much lower, and may be the one in which it lands on another face.", "In RPBE the reactant lies above the free molecule at this structure, so that method's rates here mean little."], "run_times": ["a search for a fragment's poses with the learned potential PET-MAD (95 atoms): 748 s on 16 vCPUs (Intel Xeon).", "a search for a step's saddles with the learned potential PET-MAD (95 atoms): 2,022 s on 16 vCPUs (Intel Xeon).", "rev-vdW-DF2 search for a saddle and its ends in our DFT code, with the learned potential PET-MAD choosing the steps, 2 runs (95 atoms): 594 to 1,052 s each on 16 vCPUs (Intel Xeon).", "rev-vdW-DF2 relaxation of a slab in our DFT code (90 atoms): 52 s on 16 vCPUs (Intel Xeon).", "rev-vdW-DF2 single point on a slab in our DFT code, with a search for lower electronic states, 3 runs (90 to 95 atoms): 22 to 493 s each on 16 vCPUs (AMD EPYC, Intel Xeon).", "r²SCAN+rVV10 single point on a slab in our DFT code, with a search for lower electronic states, 2 runs (90 to 95 atoms): 124 to 213 s each on 16 vCPUs (AMD EPYC).", "optB88-vdW single point on a slab in our DFT code, with a search for lower electronic states, 2 runs (90 to 95 atoms): 68 to 281 s each on 16 vCPUs (Intel Xeon).", "RPBE single point on a slab in our DFT code, with a search for lower electronic states, 2 runs (90 to 95 atoms): 38 to 56 s each on 16 vCPUs (AMD EPYC, Intel Xeon).", "searches for saddles and their ends with a learned potential, and not DFT (95 atoms): 25 s on one shared H100.", "rev-vdW-DF2 force constants of an adsorbate by finite differences in our DFT code (95 atoms): 1,314 s on 16 vCPUs (Intel Xeon)."]}